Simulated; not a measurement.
{"material": "AlN with Sr on 8.33% of the cation sites and Si on 8.33% of the cation sites, stress-free", "wanted": "its permittivity, stiffness and piezoelectric constants", "series": ["AlN with 4 X on cation sites and 4 Si on cation sites, in a cell of 48 formula units, stress-free: the element X changes", "AlN with 4 Sr on cation sites and 4 X on cation sites, in a cell of 48 formula units, stress-free: the element X changes", "AlN with n Sr on cation sites and n Si on cation sites, in a cell of 48 formula units, stress-free: the number n changes"], "method": "Plane-wave PAW DFT in our DFT code, at 0 K, in a neutral periodic cell of 48 formula units, Al40Sr4Si4N48, with a smooth cutoff centred at 570 eV (510 in HSE06). Structures were searched with the learned potential PET-MAD, and relaxed on the forces of r²SCAN+rVV10. The cations are in one fixed quasi-random arrangement. The cell's a and c are relaxed, and it keeps its hexagonal shape. Values in r²SCAN, PBEsol, LDA and HSE06 are each relaxed again in that functional, on its own lattice. Gaps are between the last filled and the first empty level on four k-points that include Γ, after a search for lower electronic states. Optical permittivities and Born charges are by perturbation theory, on k-points that our DFT code refines. The ions' harmonic response, the stiffness and the Berry phases are by finite differences on the k-point (¼, ¼, ¼), and in HSE06 on those four points.", "definitions": "Permittivities are relative and at fixed strain, stiffnesses are at fixed field, and piezoelectric constants are the proper ones. All are those of one domain, with no part from moving walls, hopping defects or a change of phase. Axis 3 is c, from a cation to the anion that it bonds along c, and the tensors are averaged about it. d33f = e33/C33 and e31f = e31 − e33·C13/C33 are a clamped film's, kt² = e33²/(e33² + ε₀·ε33·C33), and the sound speed is the longitudinal one at open circuit. The effective polar frequency is that at which one vibration with all the Born charges' strength would give the ions' part of the permittivity. The shifts are means along axis 3, for a field or a strain along it, and linearity is tested only there. Coordinations are Hoppe's effective ones.", "known_errors": ["Mean errors of r²SCAN+rVV10 against measurements at room temperature, with marks that were set beforehand: undoped wurtzites' stiffness, 5% on 15 values (mark 10%); undoped wurtzites' piezoelectric constants, 17% on 6 values (mark 20%); undoped wurtzites' static permittivity, 8% on 5 values (mark 15%); AlScN's stiffness, 5% on 14 values (mark 10%) and 8% on 6 changes with doping (mark 50%); AlScN's piezoelectric constants e, 10% on 11 values (mark 20%) and 22% on 2 changes with doping (mark 50%); AlScN's piezoelectric constants d, 13% on 7 values (mark 30%); d33 in wurtzite alloys other than AlScN, 57% on 4 values (mark 30%), which misses; their gain in d33, 37% on 6 changes with doping (mark 50%); AlN alloys' coupling, 36% on 7 values (mark 30%) and 65% on 2 changes with doping (mark 50%), which misses; AlN alloys' sound speed, 6% on 5 values (mark 7%) and 20% on 3 changes with doping (mark 50%); AlN alloys' static permittivity, 19% on 8 values (mark 20%); wurtzites' optical permittivity, 12% on 11 values (mark 10%) and 37% on 5 changes with doping (mark 50%), which misses.", "For AlN and its alloys alone, the sizes were off by these amounts: static permittivity −35 to +15% (9 values); constants e −13 to +24% (14 values); constants d −22 to +28% (9 values); coupling −4 to +94% (7 values); stiffness −16 to +14% (19 values); optical permittivity −6 to −3% (3 values).", "Most alloys' measured values are films' or resonators', and laboratories differ by up to about half, so that error may not all be the method's. Strained films, GaN's piezoelectric constants and hosts other than AlN, GaN and ZnO weren't checked against measurements.", "Against denser k-meshes, in three alloys, the semilocal permittivities, stiffnesses and e33 moved by 0.2% at most, and the shears' e by under 2%.", "In 8 polar cells VASP, along our DFT code's patterns of shifts, differed on average by 12.6% in the ions' part of ε33, 1.2% in e33 and 0.3% in C33.", "In 12 nitride alloys, the standard deviation between two or three quasi-random arrangements was 0 to 8% in e33, 1 to 12% in d33f and 0 to 5% in ε33."], "phases": {"wurtzite": {"static_permittivity_33": {"r²SCAN+rVV10": 10.84, "r²SCAN": 10.96, "PBEsol": 11.45, "LDA": 11.18, "HSE06": 10.77}, "static_permittivity_11": {"r²SCAN+rVV10": 8.74, "r²SCAN": 8.77, "PBEsol": 9.32, "LDA": 9.1, "HSE06": 8.66}, "optical_permittivity_33": {"r²SCAN+rVV10": 4.61, "r²SCAN": 4.59, "PBEsol": 5.05, "LDA": 4.95, "HSE06": 4.49}, "optical_permittivity_11": {"r²SCAN+rVV10": 4.46, "r²SCAN": 4.44, "PBEsol": 4.87, "LDA": 4.78, "HSE06": 4.34}, "e33_C_per_m2": {"r²SCAN+rVV10": 1.26, "r²SCAN": 1.21, "PBEsol": 1.35, "LDA": 1.42, "HSE06": 1.27}, "e31_C_per_m2": {"r²SCAN+rVV10": -0.44, "r²SCAN": -0.42, "PBEsol": -0.47, "LDA": -0.49, "HSE06": -0.45}, "e15_C_per_m2": {"r²SCAN+rVV10": -0.41, "r²SCAN": -0.38, "PBEsol": -0.43, "LDA": -0.45, "HSE06": -0.4}, "d33_pm_per_V": {"r²SCAN+rVV10": 5.1, "r²SCAN": 4.9, "PBEsol": 6.1, "LDA": 6.1, "HSE06": 5.2}, "d31_pm_per_V": {"r²SCAN+rVV10": -2.1, "r²SCAN": -2.1, "PBEsol": -2.6, "LDA": -2.6, "HSE06": -2.2}, "d15_pm_per_V": {"r²SCAN+rVV10": -4.1, "r²SCAN": -3.8, "PBEsol": -4.7, "LDA": -4.8, "HSE06": -4.0}, "d33f_pm_per_V": {"r²SCAN+rVV10": 3.71, "r²SCAN": 3.6, "PBEsol": 4.31, "LDA": 4.3, "HSE06": 3.79}, "e31f_C_per_m2": {"r²SCAN+rVV10": -0.84, "r²SCAN": -0.81, "PBEsol": -0.93, "LDA": -0.97, "HSE06": -0.86}, "thickness_coupling_kt2_percent": {"r²SCAN+rVV10": 4.6, "r²SCAN": 4.3, "PBEsol": 5.4, "LDA": 5.8, "HSE06": 4.8}, "C33_GPa": {"r²SCAN+rVV10": 339, "r²SCAN": 336, "PBEsol": 313, "LDA": 329, "HSE06": 336}, "C11_GPa": {"r²SCAN+rVV10": 336, "r²SCAN": 335, "PBEsol": 313, "LDA": 328, "HSE06": 336}, "C12_GPa": {"r²SCAN+rVV10": 128, "r²SCAN": 125, "PBEsol": 123, "LDA": 130, "HSE06": 127}, "C13_GPa": {"r²SCAN+rVV10": 109, "r²SCAN": 107, "PBEsol": 107, "LDA": 113, "HSE06": 110}, "C44_GPa": {"r²SCAN+rVV10": 99, "r²SCAN": 100, "PBEsol": 91, "LDA": 94, "HSE06": 100}, "sound_speed_along_c_km_per_s": {"r²SCAN+rVV10": 10.07, "r²SCAN": 10.04, "PBEsol": 9.75, "LDA": 9.9, "HSE06": 10.03}, "gap_eV": {"r²SCAN+rVV10": 3.35, "r²SCAN": 3.35, "PBEsol": 2.72, "LDA": 2.94, "HSE06": 4.13}, "lattice_constants_A": {"r²SCAN+rVV10": [3.154, 5.076], "r²SCAN": [3.159, 5.083], "PBEsol": [3.162, 5.081], "LDA": [3.136, 5.041], "HSE06": [3.155, 5.07]}, "what_explains_them_in_r²SCAN+rVV10": {"c_over_a": 1.609, "mean_u": 0.3812, "least_and_most_buckling_of_a_column_A": [0.28, 0.76], "volume_per_cation_site_A3": 21.86, "density_g_per_cm3": 3.504, "by_element": {"Al": {"coordination": 3.9, "bond_A": 1.897, "bader_charge_e": 2.49, "born_charge_11_33_e": [2.56, 2.7], "shift_against_N_pm_per_MV_per_cm": 0.29, "shift_against_N_pm_per_percent_of_strain": 0.78}, "Sr": {"coordination": 4.1, "bond_A": 2.345, "bader_charge_e": 1.4, "born_charge_11_33_e": [2.3, 2.34], "shift_against_N_pm_per_MV_per_cm": 0.05, "shift_against_N_pm_per_percent_of_strain": 1.89}, "Si": {"coordination": 3.9, "bond_A": 1.789, "bader_charge_e": 3.12, "born_charge_11_33_e": [3.11, 3.38], "shift_against_N_pm_per_MV_per_cm": 0.22, "shift_against_N_pm_per_percent_of_strain": 0.76}, "N": {"coordination": 3.6, "bond_A": 1.886, "bader_charge_e": -2.45, "born_charge_11_33_e": [-2.59, -2.73]}}, "largest_shear_stress_that_the_held_shape_leaves_GPa": 0.5, "effective_polar_frequency_11_33_per_cm": [614, 538], "ions'_part_of_the_permittivity_33": {"linear": 6.23, "between fields of ±1 MV/cm": 6.23}, "with_the_ions_clamped": {"e33_C_per_m2": -0.46, "C33_GPa": 444}, "ions'_part_of_e33_C_per_m2": {"linear": 1.71, "between strains of ±0.5%": 1.71}}}}, "changes": {"from": "AlN, stress-free", "the wurtzite phase's static permittivity along c": {"r²SCAN+rVV10": 1.69, "r²SCAN": 1.79, "PBEsol": 1.66, "LDA": 1.65, "HSE06": 1.62, "methods_agree_on_the_sign": "yes"}, "the wurtzite phase's e33, in C/m²": {"r²SCAN+rVV10": -0.25, "r²SCAN": -0.25, "PBEsol": -0.24, "LDA": -0.22, "HSE06": -0.26, "methods_agree_on_the_sign": "yes"}, "the wurtzite phase's d33 with its plane clamped, in pm/V": {"r²SCAN+rVV10": -0.21, "r²SCAN": -0.21, "PBEsol": -0.17, "LDA": -0.13, "HSE06": -0.23, "methods_agree_on_the_sign": "yes"}, "the wurtzite phase's thickness coupling kt², in %": {"r²SCAN+rVV10": -2.2, "r²SCAN": -2.1, "PBEsol": -2.2, "LDA": -2.1, "HSE06": -2.3, "methods_agree_on_the_sign": "yes"}, "the wurtzite phase's C33, in GPa": {"r²SCAN+rVV10": -45, "r²SCAN": -48, "PBEsol": -41, "LDA": -42, "HSE06": -45, "methods_agree_on_the_sign": "yes"}}, "r²SCAN+rVV10_structure_of_the_wurtzite_phase": {"cell_A": [[9.461, 0.0, 0.0], [0.0, 10.925, 0.0], [0.0, 0.0, 10.152]], "fractional_positions": {"Al": "0.0008 0.9968 0.9997; 0.1642 0.2492 0.9960; 0.9991 0.1673 0.2466; 0.1594 0.4109 0.2525; 0.9974 0.9990 0.4984; 0.1650 0.2555 0.4981; 0.9955 0.1676 0.7471; 0.1639 0.4104 0.7407; 0.0046 0.4994 0.9946; 0.1669 0.7477 0.0109; 0.9967 0.6628 0.2538; 0.1640 0.9178 0.2455; 0.9987 0.5019 0.5022; 0.1504 0.7521 0.4950; 0.9985 0.6693 0.7485; 0.1543 0.9168 0.7618; 0.3326 0.9926 0.9821; 0.5000 0.2565 0.0130; 0.3306 0.1679 0.2427; 0.4995 0.4168 0.2302; 0.4933 0.2544 0.4904; 0.3322 0.1604 0.7584; 0.3248 0.5006 0.0223; 0.4997 0.7386 0.0095; 0.5042 0.9200 0.2535; 0.5127 0.7490 0.4939; 0.5058 0.9109 0.7577; 0.8300 0.2636 0.9898; 0.6664 0.1669 0.2608; 0.6687 0.9974 0.5012; 0.8348 0.2490 0.4976; 0.6639 0.1700 0.7353; 0.8384 0.4218 0.7449; 0.6754 0.5050 0.0099; 0.8381 0.7461 0.9937; 0.8327 0.9189 0.2606; 0.6689 0.5010 0.4932; 0.8354 0.7505 0.5028; 0.6780 0.6704 0.7435; 0.8422 0.9138 0.7446", "Sr": "0.3303 0.0069 0.5133; 0.5059 0.4075 0.7705; 0.3332 0.6686 0.7529; 0.6728 0.0136 0.9891", "Si": "0.3301 0.6610 0.2539; 0.3282 0.4932 0.4886; 0.8384 0.4171 0.2518; 0.6735 0.6656 0.2561", "N": "0.9938 0.0014 0.1874; 0.1610 0.2516 0.1823; 0.9996 0.1684 0.4354; 0.1626 0.4233 0.4354; 0.0008 0.0068 0.6867; 0.1640 0.2436 0.6897; 0.9928 0.1676 0.9390; 0.1717 0.4164 0.9367; 0.9911 0.4942 0.1906; 0.1724 0.7407 0.2019; 0.9921 0.6605 0.4370; 0.1366 0.9041 0.4222; 0.0037 0.5007 0.6893; 0.1360 0.7678 0.6758; 0.0065 0.6622 0.9435; 0.1617 0.9104 0.9531; 0.3347 0.9971 0.1891; 0.5046 0.2448 0.1967; 0.3258 0.2022 0.4183; 0.4949 0.4277 0.4316; 0.3291 0.9919 0.7465; 0.4894 0.2156 0.6670; 0.3366 0.1730 0.9478; 0.4996 0.4282 0.0140; 0.3199 0.5054 0.2099; 0.5048 0.7296 0.2039; 0.3317 0.6576 0.4335; 0.5234 0.9027 0.4307; 0.3115 0.4791 0.6509; 0.5342 0.7616 0.6718; 0.3300 0.6608 0.9848; 0.4830 0.8897 0.9411; 0.6714 0.0031 0.2183; 0.8300 0.2646 0.1894; 0.6678 0.1706 0.4448; 0.8363 0.4147 0.4259; 0.6729 0.0003 0.6984; 0.8351 0.2565 0.6833; 0.6583 0.2184 0.9147; 0.8372 0.4273 0.9368; 0.6877 0.5080 0.2027; 0.8239 0.7459 0.1926; 0.6749 0.6634 0.4265; 0.8341 0.9150 0.4473; 0.6947 0.5136 0.6717; 0.8385 0.7500 0.6875; 0.6681 0.6632 0.9395; 0.8652 0.8981 0.9257"}}, "run_times": ["one phase's search with PET-MAD, and its r²SCAN+rVV10 relaxations in our DFT code, 2 runs (96 atoms): 169 to 307 s each on 4 vCPUs (AMD EPYC).", "r²SCAN+rVV10 relaxations and responses to fields and strains, for 1 phase, in our DFT code (96 atoms): 1,660 s on 16 vCPUs (Intel Xeon).", "the phases relaxed again in r²SCAN, in our DFT code, with steps from PET-MAD (96 atoms): 51 s on 8 vCPUs (Intel Xeon).", "r²SCAN relaxations and responses to fields and strains, for 1 phase, in our DFT code (96 atoms): 1,153 s on 16 vCPUs (Intel Xeon Platinum 8259CL).", "the phases relaxed again in PBEsol, in our DFT code, with steps from PET-MAD (96 atoms): 37 s on 8 vCPUs (Intel Xeon).", "PBEsol relaxations and responses to fields and strains, for 1 phase, in our DFT code (96 atoms): 331 s on 16 vCPUs (AMD EPYC).", "the phases relaxed again in LDA, in our DFT code, with steps from PET-MAD (96 atoms): 46 s on 8 vCPUs (Intel Xeon).", "LDA relaxations and responses to fields and strains, for 1 phase, in our DFT code (96 atoms): 318 s on 16 vCPUs (Intel Xeon).", "HSE06 relaxations and responses to fields and strains, for 1 phase, in our DFT code (96 atoms): 6,902 s on 16 vCPUs (Intel Xeon)."]}